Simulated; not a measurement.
{"formula": "Cu2NiO4", "space_group": "C2/c", "property": "effective masses", "method": {"name": "r²SCAN+U without spin–orbit coupling or phonons, as the bare bands' conductivity masses, averaged over each edge's carriers at 300 K", "program": "The DFT code and BoltzTraP2 26.3.1"}, "notes": ["A carrier's mass is the harmonic mean over directions.", "The distance to the next band is the least at one k-point, among the states within 0.1 eV of the edge.", "The masses are averaged over magnetic domains.", "The moments are held in their order, which a real crystal may have lost at 300 K. Another order, even of nearly the same energy, can halve or double a heavy mass.", "These masses can depend strongly on the U, and with the same U two codes differed by a quarter in one of our tests. Real carriers in such a crystal may hop as small polarons, which are left out.", "The remaining notes are on the crystal's structure and ground state.", "r²SCAN binds monovalent Cu in oxides too weakly against divalent Cu and the metal, by about 0.1 eV for each Cu atom in our test against measurement. So it makes Cu₂O unstable against CuO and Cu, though the real one is stable.", "In our tests on oxides of divalent Mn or Ni, the gap in r²SCAN with a U was mostly too narrow, by up to 1.8 eV.", "r²SCAN+U can choose the wrong magnetic order, or give one to a crystal that really has none."], "caution": "Some of these results are doubtful; see the notes after them.", "values": {"electron_mass_mₑ": 5.2, "electron_masses_by_direction_mₑ": {"at 13° from the normal to the bc plane": 3.9, "along b": 6.0, "at 13° from c": 6.7}, "electron_density_of_states_mass_mₑ": 8.0, "effective_density_of_conduction_states_at_300_K_per_cm3": 5.6e+20, "distance_to_the_next_conduction_band_of_its_spin_eV": 0.06, "hole_mass_mₑ": 3.7, "hole_masses_by_direction_mₑ": {"at 8° from a": 2.7, "along b": 3.2, "at 8° from the normal to the ab plane": 8.1}, "hole_density_of_states_mass_mₑ": 4.0, "effective_density_of_valence_states_at_300_K_per_cm3": 2e+20, "distance_to_the_next_valence_band_of_its_spin_eV": 0.07}, "structure": {"cell": {"a": 7.344, "b": 9.602, "c": 5.285, "beta": 133.24}, "sites": [["Cu", "4a", 0, 0, 0], ["Cu", "4c", 0.25, 0.25, 0], ["Ni", "4e", 0, 0.4186, 0.25], ["O", "8f", 0.1776, 0.1617, 0.6366], ["O", "8f", 0.2001, 0.4166, 0.7782]], "relaxed_in": "r²SCAN+U (U = 2.4 eV on Ni)", "starting_structure": "a calculated one from the Materials Project"}, "ground_state": {"method": "r²SCAN+U", "program": "dft", "energy_above_hull_meV_per_atom": 75, "magnetic_order": "antiferromagnetic"}, "notes_on_the_results": {"notes": ["The gap of these bands, 0.58 eV, is well under HSE06's, 1.57, but HSE06 can overstate the gaps of such compounds, so either may be the nearer.", "The real crystal may be a metal, without these band edges.", "The magnetic cell is twice as large as the crystal's primitive cell. That folds the bands, so the next band can be the same one, brought from another wavevector."], "on_the_method": {"known_error": "We have no test on magnets or on bands as narrow as its electrons' and holes', whose masses depend strongly on the functional and the U, and whose real carriers often hop as small polarons."}}, "run_times": {"this_property": ["r²SCAN+U single point with band energies, 8 runs (28 atoms, 144 k-points, spin-polarised): from 47 s (bands at 1 k-point) to 94 s (bands at 285 k-points) on 16 vCPUs (AMD EPYC), summing to 9.3 min.", "BoltzTraP2, band interpolation and Boltzmann transport (28 atoms, 16 bands, 485 irreducible k-points): 14 s on 4 vCPUs (AMD EPYC).", "Together these used 2.5 vCPU-hours."]}}